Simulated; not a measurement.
{"formula": "C7H14NNaO9P2", "space_group": "P-1", "property": "relaxed structure and formation energy", "method": {"name": "r²SCAN+rVV10", "program": "dft", "known_error": "On molecular and organic crystals with hydrogen in our tests, none with a Hubbard U, it put 14 formation energies 0.1 eV per atom below their measured enthalpies, and made volumes 5% too small, on average. Its competing phases and elements may have used any of our builds. Put on one zero, their energies agreed within 0.13 meV per atom in nine of ten, but about one magnetic run in fifty ended in another state."}, "notes": ["The hull is built from a list of measured and predicted phases of these elements, in the same method. Most of those were relaxed by a learned potential and then loosely by DFT, which in a few left the potential's cell as it was.", "The formation energy leaves out zero-point energy, which matters with so much hydrogen, and in our tests those of compounds rich in N–H bonds lay 0.06 to 0.19 eV per atom below their measured enthalpies.", "An organic compound can lie far above the hull and still keep, since its bonds change only over high barriers.", "The groups are judged by their atoms' distances, and leave out bonds to metals.", "A label such as C1 counts that element's sites, in the structure's order.", "Our list of phases has no other structure of this formula, so none was compared.", "The gap in r²SCAN+rVV10 is typically 20 to 30% too narrow, by our tests."], "structure": {"cell": {"a": 7.467, "b": 7.878, "c": 10.613, "alpha": 92.6, "beta": 95.07, "gamma": 96.03}, "sites": [["Na", "2i", 0.1807, 0.0967, 0.4706], ["C", "2i", 0.2724, 0.5598, 0.0253], ["C", "2i", 0.3257, 0.769, 0.3204], ["C", "2i", 0.3649, 0.7012, 0.8483], ["C", "2i", 0.405, 0.6568, 0.1055], ["C", "2i", 0.4194, 0.6358, 0.2449], ["C", "2i", 0.4777, 0.2238, 0.9486], ["C", "2i", 0.502, 0.7995, 0.9222], ["P", "2i", 0.0787, 0.7579, 0.273], ["P", "2i", 0.3775, 0.7305, 0.4899], ["O", "2i", -0.0044, 0.869, 0.3643], ["O", "2i", 0.003, 0.257, 0.3412], ["O", "2i", 0.0054, 0.572, 0.251], ["O", "2i", 0.0695, 0.8344, 0.1359], ["O", "2i", 0.0852, 0.1602, 0.1163], ["O", "2i", 0.2591, 0.5602, 0.5153], ["O", "2i", 0.3177, 0.8753, 0.5688], ["O", "2i", 0.391, 0.9408, 0.2969], ["O", "2i", 0.4237, 0.2915, 0.4902], ["N", "2i", 0.2556, 0.5841, 0.9011], ["H", "2i", 0.0064, 0.1831, 0.0428], ["H", "2i", 0.0034, 0.3812, 0.3449], ["H", "2i", 0.0386, 0.2034, 0.1953], ["H", "2i", 0.0791, 0.9636, 0.1355], ["H", "2i", 0.1104, 0.7906, 0.6277], ["H", "2i", 0.1499, 0.5094, 0.8404], ["H", "2i", 0.1788, 0.4615, 0.0591], ["H", "2i", 0.324, 0.4544, 0.5056], ["H", "2i", 0.3398, 0.7117, 0.7472], ["H", "2i", 0.3611, 0.5079, 0.2656], ["H", "2i", 0.3689, 0.15, 0.8886], ["H", "2i", 0.4083, 0.1096, 0.1222], ["H", "2i", 0.4377, 0.3493, 0.7188], ["H", "2i", 0.5031, 0.9841, 0.3497]], "relaxed_in": "r²SCAN+rVV10", "before_relaxation": {"source": "a measured one from the Crystallography Open Database", "space_group": "P-1", "cell": {"a": 7.663, "b": 8.039, "c": 10.77, "alpha": 93.66, "beta": 95.28, "gamma": 96.02}, "sites": [["Na", "2i", 0.183, 0.0966, 0.4763], ["C", "2i", 0.2684, 0.5634, 0.019], ["C", "2i", 0.3232, 0.7678, 0.3179], ["C", "2i", 0.3625, 0.6961, 0.8453], ["C", "2i", 0.3988, 0.658, 0.1], ["C", "2i", 0.4124, 0.6367, 0.2389], ["C", "2i", 0.4846, 0.2269, 0.9527], ["C", "2i", 0.497, 0.7925, 0.9189], ["P", "2i", 0.0808, 0.7571, 0.2739], ["P", "2i", 0.3805, 0.7311, 0.4853], ["O", "2i", 0.0033, 0.867, 0.3665], ["O", "2i", 0.0058, 0.2585, 0.3474], ["O", "2i", 0.0077, 0.5739, 0.2517], ["O", "2i", 0.0666, 0.8298, 0.1389], ["O", "2i", 0.0864, 0.1585, 0.1179], ["O", "2i", 0.2663, 0.5629, 0.5085], ["O", "2i", 0.3249, 0.8736, 0.5659], ["O", "2i", 0.3878, 0.9381, 0.2951], ["O", "2i", 0.4251, 0.2909, 0.4986], ["N", "2i", 0.2524, 0.5835, 0.8953], ["H", "2i", 0.016, 0.166, 0.055], ["H", "2i", 0.019, 0.368, 0.384], ["H", "2i", 0.041, 0.196, 0.188], ["H", "2i", 0.071, 0.929, 0.133], ["H", "2i", 0.105, 0.776, 0.639], ["H", "2i", 0.157, 0.516, 0.843], ["H", "2i", 0.189, 0.48, 0.043], ["H", "2i", 0.317, 0.482, 0.506], ["H", "2i", 0.349, 0.704, 0.76], ["H", "2i", 0.356, 0.517, 0.254], ["H", "2i", 0.391, 0.164, 0.901], ["H", "2i", 0.429, 0.136, 0.116], ["H", "2i", 0.468, 0.35, 0.733], ["H", "2i", 0.474, 0.977, 0.34]]}}, "values": {"formation_energy_eV_per_atom": -0.901, "energy_above_hull_meV_per_atom": 149, "cohesive_energy_eV_per_atom": 4.59, "band_gap_eV": 3.45, "gap_is_direct": false, "least_direct_gap_eV": 3.52, "density_g_per_cm3": 1.83, "volume_Å3_per_atom": 9.08, "magnetic_order": "none", "covalent_groups_of_non_metals_per_formula_unit": {"C7H10NO7P2": 1, "H2O": 2}, "dimensions_of_bonding": 1, "is_polar": false, "nearest_neighbours_Å": {"O–H": 0.97, "C–H": 1.08, "N–H": 1.08, "C–C": 1.38, "C–O": 1.43, "P–O": 1.49, "Na–O": 2.24}, "neighbours": {"Na": "6 O (5 at 2.24 to 2.35 and 1 at 2.84 Å) [NaO₆ octahedron, uneven bonds, angles 71 to 111°]", "C1 and C3": "1 H at 1.08 Å, 1 N at 1.34 Å and 1 C at 1.38 to 1.39 Å (N–C–C 120 to 121°)", "C2": "1 O at 1.43 Å, 1 C at 1.55 Å (O–C–C 112°) and 2 P at 1.85 and 1.86 Å", "C4": "3 C (2 at 1.39 and 1 at 1.49 Å)", "C5": "2 H at 1.09 Å (108° apart) and 2 C at 1.49 and 1.55 Å (C–C–C 114°)", "C6 and C7": "1 H at 1.08 to 1.09 Å and 2 C at 1.38 to 1.39 Å (C–C–C 119 to 121°)", "P1 and P2": "3 O at 1.49 to 1.60 Å and 1 C at 1.85 to 1.86 Å", "O1": "1 P at 1.49 Å and 2 Na at 2.31 and 2.33 Å", "O2": "2 H at 0.98 Å (107° apart) and 1 Na at 2.33 Å", "O3": "1 P at 1.51 Å", "O4 and O6": "1 H at 1.01 Å and 1 P at 1.57 to 1.60 Å", "O5": "2 H at 0.97 and 1.00 Å (110° apart)", "O7 and O9": "1 P at 1.51 Å and 1 Na at 2.24 to 2.35 Å", "O8": "1 H at 0.99 Å, 1 C at 1.43 Å and 1 Na at 2.84 Å", "N": "1 H at 1.08 Å and 2 C at 1.34 Å (C–N–C 122°)", "H1, H2, H5 and H14": "1 O at 0.97 to 0.99 Å, facing 1 O at 1.78 to 1.93 Å (O–H···O 145 to 179°)", "H3, H4 and H8": "1 O at 1.00 to 1.01 Å, facing 1 O at 1.56 to 1.64 Å (O–H···O 167 to 180°)", "H6": "1 N at 1.08 Å, facing 1 O at 1.51 Å (N–H···O 172°)", "H7, H9, H10, H11, H12 and H13": "1 C at 1.08 to 1.09 Å"}, "shortest_distances_of_other_pairs_Å": {"Na–Na": 3.08}, "lowest_mixture_of_other_formulas": [{"formula": "NH4H2PO4", "space_group": "Fdd2", "share_of_atoms": 0.353, "formation_energy_eV_per_atom": -1.296, "structure_is_from": "the Materials Project"}, {"formula": "NaH2PO4·2H2O", "space_group": "P2_12_12_1", "share_of_atoms": 0.206, "formation_energy_eV_per_atom": -1.575, "structure_is_from": "the Materials Project"}, {"formula": "C", "share_of_atoms": 0.176}, {"formula": "CH4", "space_group": "I-43m", "share_of_atoms": 0.147, "formation_energy_eV_per_atom": -0.258, "structure_is_from": "the Materials Project"}, {"formula": "NaH2PO4", "space_group": "P2_1/c", "share_of_atoms": 0.118, "formation_energy_eV_per_atom": -1.955, "structure_is_from": "the Materials Project"}], "energy_above_that_mixture_meV_per_atom": 149}, "measured": ["The calculation began from the structure of COD 2013166 (Gossman et al., Acta Crystallographica C, 2003, doi:10.1107/S0108270102021996)."], "notes_on_the_results": {"notes": ["DFT reaches this structure both by itself and after a learned potential has taken the relaxation's first steps. No distortion of lower symmetry was looked for, except any that an order of spins or orbitals brings, so the crystal may be unstable against one.", "Its volume ends 6% smaller than in the measured structure from which it began. The calculation leaves out thermal and zero-point expansion.", "Through its 6 O, Na shares an edge with 1 Na, and corners with 4 P. Through its 3 O, each P shares corners with 2 Na. That count leaves out C and N.", "The strongest bonds, judged by their lengths, form chains and separate H₂O groups, and the shortest contact between those is O–H at 1.51 Å. That joins two of one kind of part, and not parts of different kinds. Between atoms other than H it is O–O at 2.57 Å.", "The formation energy is relative to bcc Na, graphite, black P (measured enthalpies usually start from red P or else from white P, which lies higher), O₂ molecules, N₂ molecules and H₂ molecules.", "No moments survive from a start with parallel spins.", "The band gap is indirect, from the zone-boundary point k = (0, 0, 0.5) to the zone-boundary point k = (0, 0.5, 0). The least direct gap lies at a point near k = (0.37, −0.38, 0.21). Here k is in the reciprocal axes of the conventional cell."]}, "run_times": {"relaxation_and_ground_state": ["The learned potential PET-MAD, first guess at the structure, which DFT may not use (68 atoms): 61 s on 4 vCPUs (AMD EPYC).", "r²SCAN+rVV10 single point, 2 runs (68 atoms, 18 k-points, spin-polarised): 17 to 21 s each on 16 vCPUs (AMD EPYC).", "r²SCAN+rVV10 relaxation, 4 runs (68 atoms): from 24 s (12 k-points, 10 steps) to 47 s (18 k-points, 14 steps) on 16 vCPUs (AMD EPYC), summing to 2.1 min.", "r²SCAN+rVV10 single point with band energies, 2 runs (68 atoms, 18 k-points): 27 s (bands at 44 k-points) and 39 s (bands at 81 k-points) on 16 vCPUs (AMD EPYC).", "Together these used 65 vCPU-minutes."]}}